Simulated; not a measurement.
{"formula": "Fe4Pd15Sn", "space_group": "P4/mmm", "property": "Mössbauer parameters", "of": {"nucleus": "119Sn"}, "method": {"name": "r²SCAN", "program": "dft", "known_error": "In our tests its isomer shifts missed 27 measured ones by 0.12 mm/s on average, and its splittings were typically a quarter off, and too large for tin(II)."}, "notes": ["The parameters are for atoms at rest. Velocities are for the γ ray of 23.87 keV. The splitting has the sign of eQVzz, for the excited level's tabulated quadrupole moment Q of −132 mb (Stone, IAEA, INDC(NDS)-0833, 2021).", "The hyperfine field rests on the calculated magnetic order, leaves out its orbital and dipolar parts, and isn't given as a value. At Sb in Pd₂MnSb it was 15% too large (Phys. Rev. C 13, OSTI 7362589).", "The isomer shift is against CaSnO₃ or SnO₂, from the density at the nucleus by a straight line that is fitted to the measured shifts of 27 sites. How well it ranks similar crystals hasn't been tested.", "Spin–orbit coupling is left out, which can move the gradients at and beside Sn. In our tests it moved some heavy elements' by next to nothing, and Bi's in Bi₂Se₃ by over half.", "The gradients are those of the magnetic state, whose order, uneven filling of the orbitals or slight distortion can give a site a gradient or an asymmetry that the structure's symmetry forbids.", "The remaining notes are on the crystal's structure and ground state.", "r²SCAN puts the magnetic metals Cr, Fe and Co too low in energy beside many of their compounds, so one that has been made can seem unstable, most of all where that element is among its competing phases.", "r²SCAN can give a metal moments that are too large, or that the real one lacks, and can choose the wrong order."], "caution": "The crystal's structure or ground state is in some doubt; see the notes after the results.", "values": {"sites": {"Sn": {"isomer_shift_mm_per_s": 1.64, "quadrupole_splitting_mm_per_s": -0.04, "Vzz_1e21_V_per_m2": 0.48, "asymmetry": 0, "Vzz_axis": "along c", "contact_hyperfine_field_T": null}}}, "structure": {"cell": {"a": 3.898, "c": 19.37}, "sites": [["Fe", "2g", 0, 0, 0.2044], ["Fe", "2g", 0, 0, 0.4013], ["Pd", "1c", 0.5, 0.5, 0], ["Pd", "2e", 0, 0.5, 0.5], ["Pd", "2h", 0.5, 0.5, 0.2052], ["Pd", "2h", 0.5, 0.5, 0.4018], ["Pd", "4i", 0, 0.5, 0.107], ["Pd", "4i", 0, 0.5, 0.3037], ["Sn", "1a", 0, 0, 0]], "relaxed_in": "r²SCAN", "starting_structure": "a calculated one from the Alexandria database"}, "ground_state": {"method": "r²SCAN", "program": "dft", "energy_above_hull_meV_per_atom": 10, "magnetic_order": "antiferromagnetic", "kind_of_order_is_decided_in_this_method": false}, "notes_on_the_results": {"notes": ["At Sn the calculation gives a contact hyperfine field of zero.", "By Löwdin's projections, Sn's valence shell holds 1.41 s and 2.56 p electrons, of which the p orbital along the axis of Vzz holds 0.88 electrons, and the two across it 0.84 each on average. These counts move charge from anions to cations, so they compare only between sites with like neighbours, and to about 0.03 electron. In our tests an imbalance of under 0.2 electron followed the gradient poorly. In a few test crystals an s electron was worth about +3.6 mm/s of shift, and a p electron −0.4.", "The remaining notes are on the crystal's structure and ground state.", "The magnetic order is undecided, since the lowest states are too close to rank with confidence."]}, "run_times": {"this_property": ["r²SCAN single point with electric field gradients, 2 runs (40 atoms, spin-polarised): 2.8 min (128 k-points) and 3.8 min (196 k-points) on 16 vCPUs (Intel Xeon).", "r²SCAN single point (40 atoms, 392 k-points, spin-polarised): 12 min on 16 vCPUs (Intel Xeon).", "Together these used 5.1 vCPU-hours."]}}